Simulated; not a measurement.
{"formula": "Ba2Rh2In", "space_group": "Immm", "property": "electric field gradients and quadrupole couplings", "method": {"name": "r²SCAN", "program": "dft", "known_error": "In our tests on 74 crystals, 83 quadrupole couplings of various elements lay typically 10% from the measured ones, and within 25% four times in five, though small ones can be far off."}, "notes": ["The gradients are for atoms at rest. Vzz is the tensor's principal value of largest size. A coupling is the size of eQVzz/h, for the isotope's tabulated quadrupole moment Q (Stone, IAEA, INDC(NDS)-0833, 2021).", "Spin–orbit coupling is left out, which can move the gradients at and beside In. In our tests it moved some heavy elements' by next to nothing, and Bi's in Bi₂Se₃ by over half."], "caution": "Some of these results are doubtful; see the notes after them.", "structure": {"cell": {"a": 4.366, "b": 6.097, "c": 10.071}, "sites": [["Ba", "4i", 0, 0, 0.3025], ["Rh", "4g", 0, 0.2764, 0], ["In", "2b", 0, 0.5, 0.5]], "relaxed_in": "r²SCAN", "starting_structure": "a calculated one from the Alexandria database"}, "values": {"sites": {"Ba": {"Vzz_1e21_V_per_m2": -13.7, "asymmetry": 0.42, "isotope": "137Ba", "quadrupole_coupling_size_MHz": 78.2, "highest_NQR_line_MHz": 40.3}, "Rh": {"Vzz_1e21_V_per_m2": -6.17, "asymmetry": 0.31}, "In": {"Vzz_1e21_V_per_m2": 17.3, "asymmetry": 0.42, "Vzz_axis": "along c", "isotope": "115In", "quadrupole_coupling_size_MHz": 324, "highest_NQR_line_MHz": 53.2}}}, "ground_state": {"method": "r²SCAN", "program": "dft", "energy_above_hull_meV_per_atom": 32, "magnetic_order": "none"}, "notes_on_the_results": {"notes": ["By Löwdin's projections, In's p orbital along the axis of Vzz holds 0.58 electrons, and the two across it 0.70 each on average. These counts move charge from anions to cations, so they compare only between sites with like neighbours, and to about 0.03 electron. In our tests an imbalance of under 0.2 electron followed the gradient poorly.", "At Ba and Rh, a coarser mesh of k-points may change the gradient by up to a quarter, or by 0.04 × 10²¹ V/m² where it is small.", "The remaining notes are on the crystal's structure and ground state.", "The crystal lies 32 meV per atom above another structure of this formula, one from OQMD in space group C2/c."]}, "run_times": {"this_property": ["r²SCAN single point with electric field gradients (5 atoms, 3,072 k-points): 16 s on 16 vCPUs (AMD EPYC).", "r²SCAN single point with electric field gradients (5 atoms, 1,536 k-points): 28 s on 4 vCPUs (AMD EPYC).", "r²SCAN single point (5 atoms, 768 k-points): 25 s on 4 vCPUs (AMD EPYC).", "Together these used 7.8 vCPU-minutes."]}}